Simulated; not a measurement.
{"formula": "BaTiO3", "space_group": "P4mm", "property": "point defect", "of": {"defect": "Zr on Ba's site"}, "method": {"name": "DD-RSH-CAM supercell at one k-point, with the atoms relaxed from where r²SCAN left them after a search in PBEsol, and corrected for its size, with r²SCAN's changes of energy in a larger supercell of 130 atoms", "program": "Our DFT code for the hybrid's energies, with VASP 6.6.1 for the search and the defect's orbitals, our DFT code for the band gap and the permittivities, and pydefect 0.10.1 for the correction", "known_error": "Only four levels of V to Ni in semiconductors were checked, which were 0.5 eV from measured ones on average and up to 1.2; those tests had no larger supercell, no relaxation in the hybrid and no 4d or 5d guest. This method failed a later check on impurities of many sorts, though it would have passed without the cases in Ge. It missed 6 of 24 measured levels, and we allowed at most a fifth. With each missed one put at a band edge, it was off by 19% of the gap on average, and a guess of mid-gap by 28%. That leaves out 82 more, which it hadn't settled or hadn't been run for. Of the 17 in hosts other than Ge it missed 3, and was off by 14%, against that guess's 25%. Those checks against measurement, and any on this hybrid's levels in the notes, took its energies from VASP, and weren't repeated with our DFT code's, which are used here."}, "notes": ["Charges from +2 to 0 were calculated, in a supercell of 60 atoms whose images lie 9.8 Å apart. There, at one mean-value k-point, away from Γ, VASP relaxed 14 defect structures with PBEsol, and then, with r²SCAN, the best at each charge that the defect held. A relaxation stops, often at its first step in the second functional, once it is predicted to gain under 4 meV more in the first or 8 meV in the second, and that gain is counted. One that runs out of steps may have up to 50 meV left. The size correction (after Kumagai and Oba) uses a static permittivity taken as 21 to over 200 by axis. In our DFT code's perturbation theory with r²SCAN a polar vibration is imaginary, at 129i cm⁻¹, so the crystal has no static permittivity of its own, and that vibration is taken as real and very soft.", "Where Zr has a partly filled d or f shell, its levels are less sure, since its starting structures and spins come from semilocal functionals, and a hybrid too can misplace such a shell.", "Each charge's spin was chosen at a k-point that splits degenerate levels, and in PBEsol unless another came close there, so a higher one may be the true one. Only the nearest neighbours are listed, so longer bonds may be left out.", "The remaining notes are on the crystal's structure and ground state.", "The gap in r²SCAN is typically 20 to 30% too narrow, by our tests."], "caution": "Some of these results are doubtful; see the notes after them.", "values": {"host_band_gap_eV": 4.37, "stable_charges": [2, 1, 0], "further_charges_may_be_stable": true, "transition_levels": [{"charges": "+2/+1", "above_valence_band_eV": 3.62, "below_conduction_band_eV": 0.75}, {"charges": "+1/0", "above_valence_band_eV": null, "below_conduction_band_eV": null}], "capture_of_a_carrier": {"charge_before": 1, "captures": "hole", "zero_phonon_line_eV": 3.62, "relaxation_energy_eV": 1.27, "mean_phonon_energy_meV": 75, "huang_rhys_factor": null, "classical_barrier_to_nonradiative_capture_eV": 1.09, "emission_peak_if_radiative_eV": 2.35, "emission_width_at_300_K_eV": 0.77}}, "structure": {"cell": {"a": 3.972, "c": 4.113}, "sites": [["Ba", "1a", 0, 0, 0], ["Ti", "1b", 0.5, 0.5, 0.4819], ["O", "1b", 0.5, 0.5, 0.0391], ["O", "2c", 0.5, 0, 0.5222]], "relaxed_in": "r²SCAN", "starting_structure": "a measured one from the Crystallography Open Database"}, "ground_state": {"method": "r²SCAN", "program": "our DFT code", "energy_above_hull_meV_per_atom": 0, "magnetic_order": "none"}, "notes_on_the_results": {"notes": ["By its imaginary polar vibration the perfect crystal would distort at 0 K, and these numbers are for the undistorted form.", "VASP then relaxed the perfect cell and two of the defect's structures in DD-RSH-CAM, on the same lattice. The perfect cell's atoms moved by up to 0.04 Å, which gained 0.24 eV, and the defect's structures were given the same moves beforehand. The valence-band top is the perfect cell's highest level, moved by r²SCAN's step from its k-point to the true top. The gap of 4.37 eV is DD-RSH-CAM's by our DFT code on r²SCAN's structure, plus the 0.09 eV by which relaxing widened it at the cell's k-point. DD-RSH-CAM's share of exact exchange falls from 100% at short range to 18% at long range, which is the inverse of the crystal's electronic permittivity, and is half way between at 0.3 Å. Where a band edge is made of d levels whose shell isn't full, DD-RSH-CAM's gap can be far too wide: by 1 to 3 eV in the monoxides from MnO to NiO (Liu et al., 2020, J. Phys.: Condens. Matter 32, 015502). In our tests it is 0.7 eV too wide in TiO₂, whose shell is empty, and in LiCoO₂, whose cobalt has no moment, it is 6.5 eV where HSE06 gives 4.2. Our DFT code then relaxed each of VASP's DD-RSH-CAM supercells further, with its own PAW files, starting from VASP's spins, and sought no other spin. The hybrid's structures, energies and forces, the potentials for its size corrections and the perfect cell's moves, gain and levels are all our DFT code's. VASP's runs give only the shapes and heights of the defect's orbitals, which decide whether a state counts, and the atoms' shares of the spin.", "With r²SCAN, VASP also relaxed the states that are stable or nearly so in a larger supercell, of 130 atoms whose images lie 12.6 Å apart, and corrected them likewise. That changed their energies by −0.06 eV at +2. DD-RSH-CAM wasn't run in that cell, and its energies at those charges are given the same changes.", "As the Fermi level rises through the gap, the defect's charge goes from +2 to +1, then 0. (+2/+1) lies 3.62 eV above the valence-band top and 0.75 eV below the conduction-band bottom. (+1/0) isn't settled: at a charge of 0, a further electron may well be held like the one before it, but this method can't show by how much. It isn't known whether the defect can turn negative.", "Counting from the valence-band top, the study from r²SCAN's energies, in HSE06's gap of 3.3 eV, has (+2/+1) shallow, under 0.01 eV from the conduction-band bottom by a hydrogen-like model; (+1/0) shallow, under 0.01 eV from the conduction-band bottom by a hydrogen-like model.", "At a charge of +2, it has 7 O at 2.01 to 2.86 Å, where Ba had 12 O at 2.77 to 2.95 Å (of which 5 O are now 3.13 to 3.73 Å away), and lies 0.9 Å off the site. At a charge of +1, with one unpaired electron and 94% of the atoms' spin on one Ti, it has 6 O at 2.00 to 2.63 Å, where Ba had 12 O at 2.77 to 2.95 Å (of which 6 O are now 3.06 to 3.78 Å away), and lies 0.9 Å off the site.", "At a charge of +1 the defect can capture a hole from the valence-band top, which frees 3.62 eV. The atoms then move, and give 1.27 eV to phonons, so the emission peaks at 2.35 eV. Of that relaxation, 0.28 eV is the correction for the cell's size, mostly for the ions' polarisation beyond it. The motion and its forces are only those within the cell. By the forces that set off that motion, the phonons' mean energy is 75 meV, and so the Huang–Rhys factor is 17. That makes the band 0.73 eV wide at half its height in the cold, and 0.77 eV at 300 K. The two states' parabolas cross 1.1 eV up, which is the classical barrier to capture without light. Any error in DD-RSH-CAM's gap passes into these energies. Stiff modes rule the phonons' mean energy, and far softer ones may rule the atoms' motion, so that Huang–Rhys factor can't be trusted. This isn't the light of a transition within Zr's own d or f shells, which wasn't calculated. This hybrid's light wasn't checked against measurement.", "Another form of this crystal is 2 meV per atom lower, so this one may be unstable to a distortion that this supercell can't hold.", "The functionals r²SCAN, HSE06 and DD-RSH-CAM agree that this defect can turn positive (a donor level), and that it is stable at a charge of +2, +1 and 0. A level counts here however deep it is, and needn't dope the crystal. Further charges may be stable in each. The one level that can be compared is (+2/+1): r²SCAN, HSE06 and DD-RSH-CAM put it 100%, 97% and 83% of the way up their gaps, and differ by 17% of the gap. In r²SCAN it is taken as shallow, with a hydrogen-like model's depth. Levels that aren't settled in HSE06 or DD-RSH-CAM are left out of this comparison, and the functionals may differ more on those. These results aren't independent: each hybrid starts from r²SCAN's structures and spins and tries no other charge, and r²SCAN takes HSE06's band edges."]}, "run_times": {"this_property": ["Our DFT code, r²SCAN DFPT permittivity and Born charges with their ground state (5 atoms, 250 k-points, further k-points of its own for the field's response): 17 s on 4 vCPUs (Intel Xeon).", "Our DFT code, RPA@r²SCAN dielectric matrix at one q-point with its ground state (5 atoms, 8 k-points, 582 empty bands, 150 eV screening cutoff): 5 s on 4 vCPUs (AMD EPYC).", "Our DFT code, DD-RSH-CAM single point (5 atoms, 128 k-points): 12 s on 16 vCPUs (AMD EPYC).", "Our DFT code, r²SCAN single point (5 atoms, 128 k-points): 5 s on 4 vCPUs (AMD EPYC).", "Our DFT code, HSE06 single point (5 atoms, 128 k-points): 11 s on 16 vCPUs (AMD EPYC).", "Our DFT code, r²SCAN single point with band energies (5 atoms, 250 k-points, bands at 4 k-points): 5 s on 4 vCPUs (AMD EPYC).", "Our DFT code, r²SCAN DFPT Γ-point phonons, permittivity and Born charges with their ground state (5 atoms, 250 k-points, further k-points of its own for the field's response): 31 s on 4 vCPUs (Intel Xeon).", "pydefect, finite-size charge corrections, 20 runs: 2 to 6 s each on 4 vCPUs, summing to 67 s.", "pydefect, finite-size charge corrections: 3 s on 16 vCPUs (AMD EPYC).", "Our DFT code, DD-RSH-CAM single point of a supercell (60 atoms, 1 k-point): 2.8 min on 4 vCPUs (Intel Xeon).", "Our DFT code, DD-RSH-CAM single point of a supercell (60 atoms, 1 k-point): 27 s on 16 vCPUs (Intel Xeon).", "Our DFT code, DD-RSH-CAM further relaxation of a supercell's atoms, 4 runs (60 atoms, 1 k-point): from 5.2 min (4 steps) to 4.2 h (spin-polarised, 14 steps) on 4 vCPUs (Intel Xeon), summing to 5.5 h.", "Its runs, timed or not, include those on the perfect crystal, and the semilocal search for the defect's structures."]}}